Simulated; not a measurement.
{"formula": "MgB", "space_group": "R-3m", "property": "Raman spectrum", "method": {"name": "harmonic modes at Γ, from force constants by displacements in r²SCAN+rVV10", "program": "The DFT code, with our own scripts for the modes and their symmetries", "known_error": "In our tests on 8 metals, half of 23 measured Raman lines were met within 2.1%, but three were 13 to 15% off."}, "notes": ["Only a few kinds of bond are examined in naming a mode's motion, so it may also stretch others.", "The lines' areas aren't calculated.", "The k-points can move a metal's low modes far: in our tests a denser mesh raised one by half in one metal, and made a large imaginary one real in another."], "caution": "Some of these results are doubtful; see the notes after them.", "values": {"lines_allowed_by_symmetry": 4, "strongest_line_cm-1": null, "strongest_line_percent_of_area": null, "strongest_line_efficiency_1e-9_per_cm_per_sr": null, "total_efficiency_1e-9_per_cm_per_sr": null, "lines": [{"frequency_cm-1": 204, "symmetry": "Eg", "kinetic_energy_and_motion": "Mg 100%"}, {"frequency_cm-1": 313, "symmetry": "A1g", "kinetic_energy_and_motion": "Mg 100%"}, {"frequency_cm-1": 530, "symmetry": "Eg", "kinetic_energy_and_motion": "B 100%; stretches B–B"}, {"frequency_cm-1": 637, "symmetry": "A1g", "kinetic_energy_and_motion": "B 100%"}], "optical_modes_by_where_symmetry_allows_them": {"Raman": "2A1g + 2Eg", "infrared": "A2u + Eu"}}, "structure": {"cell": {"a": 3.12, "c": 17.9}, "sites": [["Mg", "6c", 0, 0, 0.0927], ["B", "6c", 0, 0, 0.3331]], "relaxed_in": "r²SCAN+rVV10", "starting_structure": "a calculated one from the Alexandria database"}, "ground_state": {"method": "r²SCAN+rVV10", "program": "dft", "energy_above_hull_meV_per_atom": 14, "magnetic_order": "none"}, "notes_on_the_results": {"notes": ["In frozen waves, with the same functional and other k-points, the mode nearest to the one at 530 cm⁻¹ lies at 558, so that frequency is doubtful.", "In r²SCAN+rVV10 the crystal has no gap, so any laser would be in resonance.", "A separate calculation of its harmonic spectrum, by frozen waves, found no imaginary mode at its own wavevectors."]}, "run_times": {"this_property": ["r²SCAN+rVV10 finite-difference Γ-point phonons with their ground state (4 atoms, 4,624 k-points): 1.7 min on 16 vCPUs (Intel Xeon)."]}}